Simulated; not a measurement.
{"formula": "MgIn2S4", "space_group": "I-42m", "property": "lattice thermal conductivity", "of": {"temperature_K": 300}, "method": {"name": "the phonons' Boltzmann equation with three-phonon, four-phonon and isotope scattering, and wave-like tunnelling between branches, on forces from r²SCAN+rVV10", "program": "The DFT code, phono3py 4.13 and FourPhonon 1.3, with our own scripts for the force constants", "known_error": "In our test of r²SCAN near 300 K on 44 crystals that are bonded in three dimensions, it lay typically 13% above single crystals' measured values and 50% above polycrystals', and one in ten was off by a factor of 2."}, "notes": ["The crystal is taken as perfectly ordered, and any mixing of its elements on one kind of site, as in a solid solution, would usually lower the conductivity, and greatly if their masses differ widely.", "The conductivity is a mean over directions, for the perfect lattice as it is at 0 K, whether or not that survives to this temperature.", "The force constants were fitted to the forces in 148 randomly displaced supercells, with Born charges found by perturbation theory with r²SCAN.", "The strongest bonds set the cubic forces' share, which says little of a loosely held atom.", "The carriers' medians are weighted by the heat that each mode carries, and that of the free path needn't be the product of the other two. These medians follow whichever modes still carry the heat, so more scattering can raise them.", "Branches are counted from the lowest at each wavevector.", "The phonons' mesh has 1,690 wavevectors, and a listed mode's share of the heat is that of all its equivalent wavevectors together. The modes nearest Γ also stand for the longer waves that the mesh misses, so their shares, and those of the lowest frequencies, depend on the mesh.", "Tunnelling between branches is in the conductivity, and is left out of the shares of the heat and of the medians.", "The grains' walls are taken to scatter every phonon. The values by axis within one grain include tunnelling.", "Wavevectors q are in the reciprocal axes of the conventional cell.", "The remaining notes are on the crystal's structure and ground state.", "The gap in r²SCAN+rVV10 is typically 20 to 30% too narrow, by our tests."], "values": {"conductivity_W_per_m_K": 8.0, "conductivity_by_axis_W_per_m_K": {"a": 9.1, "b": 9.1, "c": 5.8}, "isotopically_pure_conductivity_W_per_m_K": 8.0, "conductivity_in_100_nm_grains_W_per_m_K": 4.3, "conductivity_by_axis_within_one_100_nm_grain_W_per_m_K": {"a": 5.0, "b": 5.0, "c": 2.8}, "frequency_below_which_heat_is_carried_in_100_nm_grains_cm-1": {"50%": 54, "90%": 89}, "percent_of_heat_by_the_lowest_three_branches_in_100_nm_grains": 70, "lattice_thermal_diffusivity_mm2_per_s": 5.3, "isochoric_heat_capacity_MJ_per_m3_K": 1.5, "heat_carriers": {"median_free_path_nm": 73, "median_speed_km_per_s": 2.2, "median_lifetime_ps": 26, "percent_of_heat_capacity_that_carries_half_the_heat": 1.5}, "frequency_below_which_heat_is_carried_cm-1": {"50%": 42, "90%": 80}, "percent_of_heat_by_frequency_cm-1": {"0 to 20": 16, "20 to 30": 16, "30 to 40": 12, "40 to 50": 15, "50 to 60": 13, "60 to 70": 10, "70 to 80": 9, "80 to 90": 5, "90 to 100": 2, "over 100": 4}, "percent_of_heat_by_branch": {"1": 24, "2": 29, "3": 27, "4": 13, "5": 2, "6": 1, "7 to 21": 3}, "modes_that_carry_the_most_heat": [{"branch": 3, "at": "q = (1/13, 0, 0)", "equivalent_wavevectors": 4, "frequency_cm-1": 17, "speed_km_per_s": 3.7, "lifetime_ps": 200, "percent_of_heat": 3.3}, {"branch": 3, "at": "q = (1/13, 0, 1/5)", "equivalent_wavevectors": 8, "frequency_cm-1": 30, "speed_km_per_s": 3.8, "lifetime_ps": 78, "percent_of_heat": 2.7}, {"branch": 1, "at": "q = (1/13, 0, 0)", "equivalent_wavevectors": 4, "frequency_cm-1": 11, "speed_km_per_s": 2.5, "lifetime_ps": 340, "percent_of_heat": 2.5}, {"branch": 2, "at": "q = (1/13, 0, 0)", "equivalent_wavevectors": 4, "frequency_cm-1": 14, "speed_km_per_s": 2.8, "lifetime_ps": 240, "percent_of_heat": 2.3}, {"branch": 2, "at": "q = (1/13, 0, 1/5)", "equivalent_wavevectors": 8, "frequency_cm-1": 22, "speed_km_per_s": 3.0, "lifetime_ps": 85, "percent_of_heat": 1.8}, {"branch": 3, "at": "q = (1/13, 1/13, 0)", "equivalent_wavevectors": 4, "frequency_cm-1": 30, "speed_km_per_s": 4.4, "lifetime_ps": 86, "percent_of_heat": 1.8}, {"branch": 3, "at": "q = (0, 0, 1/5)", "equivalent_wavevectors": 2, "frequency_cm-1": 22, "speed_km_per_s": 3.6, "lifetime_ps": 170, "percent_of_heat": 1.7}, {"branch": 3, "at": "q = (1/13, 1/13, 1/5)", "equivalent_wavevectors": 8, "frequency_cm-1": 40, "speed_km_per_s": 4.3, "lifetime_ps": 43, "percent_of_heat": 1.7}], "heat_capacity_weighted_anharmonic_linewidth_percent_of_frequency": 1.3, "cubic_forces_at_classical_thermal_displacements_percent_of_harmonic": 20, "four_phonon_percent_of_heat_carrying_phonons_scattering": 10, "tunnelling_percent_of_conductivity": 1}, "structure": {"cell": {"a": 5.543, "c": 11.323}, "sites": [["Mg", "2a", 0, 0, 0], ["In", "4d", 0, 0.5, 0.25], ["S", "8i", 0.2378, 0.2378, 0.3831]], "relaxed_in": "r²SCAN+rVV10", "starting_structure": "a calculated one from the Alexandria database"}, "ground_state": {"method": "r²SCAN+rVV10", "program": "dft", "energy_above_hull_meV_per_atom": 60, "magnetic_order": "none"}, "notes_on_the_results": {"notes": ["The conductivity would be 12% higher without four-phonon scattering, and 2% lower in the relaxation-time approximation.", "Our own correction for the longest sound waves, which phono3py's mesh samples poorly, gives 9% of the conductivity.", "By the fitted force constants, the lowest optical mode at Γ is 77 cm⁻¹, moving the atoms mostly along c, with 87% of its kinetic energy on In and 13% on S; and the lowest mode of the waves that double the cell, at q = (1/2, 1/2, 0), is 41 cm⁻¹, with 60% of its kinetic energy on In, 30% on S and 10% on Mg. A mode can be low because its atoms are heavy, so these shares needn't show which atom is held most loosely.", "A separate calculation of its harmonic spectrum, by frozen waves, found no imaginary mode at its own wavevectors.", "The remaining notes are on the crystal's structure and ground state.", "The crystal lies 60 meV per atom above another structure of this formula, one from the Materials Project in space group Fd-3m."]}, "run_times": {"this_property": ["Drawing of randomly displaced supercells: 1 s on 4 vCPUs (AMD EPYC).", "r²SCAN+rVV10 single point, 132 runs: from 4 s (21 atoms, 18 k-points) to 31 s (35 atoms, 12 k-points) on 16 vCPUs, summing to 23 min.", "r²SCAN+rVV10 single point, 20 runs: from 15 s (21 atoms, 12 k-points) to 30 s (28 atoms, 9 k-points) on 4 vCPUs (Intel Xeon), summing to 7.0 min.", "r²SCAN DFPT permittivity and Born charges with their ground state (7 atoms, 5×5×5 k-mesh, further k-points of its own for the field's response): 21 s on 16 vCPUs (Intel Xeon).", "phono3py and FourPhonon, phonon Boltzmann transport with three-phonon scattering and randomly sampled four-phonon processes, after a fit of force constants to given forces (7 atoms, 1,690 three-phonon q-points): 4.3 min on 16 vCPUs (AMD EPYC).", "Together these used 7.9 vCPU-hours."]}}